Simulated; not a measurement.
{"formula": "HfNbRu2", "space_group": "P4/mmm", "property": "orbital make-up of the electronic states", "method": {"name": "r²SCAN, with Löwdin's projections of the states", "program": "our DFT code", "known_error": "In our tests on 61 crystals, our DFT code and VASP agreed within 0.05 eV on a centre and 1 point on a share nine times in ten, but another choice of orbitals often changes a share by 10 to 60% of itself, and typically moves a centre by 0.1 eV, or by 0.3 for an early metal's d and 0.7 for a metal's p."}, "notes": ["Our DFT code projects the states on free atoms' orbitals, made orthogonal by Löwdin's method, and our own script averages over energy, so counts and shares are approximate.", "A shell's centre is the mean energy of the middle 80% of its filled states, over all its element's atoms, and its marks are the means around their 10% and 90% points. Its count includes its share of the bonds, so a formally empty shell has one too.", "Energies are from the Fermi level, and states are counted down to −12 eV, or −17 for Hf 5d and Nb 4d. A shell may have gaps between its marks, so its centre is a mean and needn't be a level. Weight in a distant band can pull a mark far out, and the centre too.", "Densities of states are of both spins, and are converged to about 5%, except beside narrow peaks and in dips. Those at the Fermi level are averaged over about 0.1 eV, so beside a steep edge they take in its tail.", "The rest of the states lies in shells that aren't named, such as most elements' outer s, or in no orbital, as between the atoms. Most metals' empty p shells aren't projected on, so their neighbours' counts and shares take in part of that weight.", "These states are calculated without spin–orbit coupling, which would split Hf 5d."], "caution": "The crystal's structure or ground state is in some doubt; see the notes after the results.", "structure": {"cell": {"a": 4.535, "c": 3.167}, "sites": [["Hf", "1a", 0, 0, 0], ["Nb", "1c", 0.5, 0.5, 0], ["Ru", "2e", 0, 0.5, 0.5]], "relaxed_in": "r²SCAN", "starting_structure": "a calculated one from the Alexandria database"}, "values": {"filled_shells": {"Hf 5d": {"electrons_per_atom": 2.9, "centre_eV": -3.51, "lower_mark_eV": -5.3, "upper_mark_eV": -1.4}, "Nb 4d": {"electrons_per_atom": 4.0, "centre_eV": -3.44, "lower_mark_eV": -5.3, "upper_mark_eV": -0.9}, "Ru 4d": {"electrons_per_atom": 7.3, "centre_eV": -3.41, "lower_mark_eV": -5.0, "upper_mark_eV": -1.8}}, "states_at_the_fermi_level_per_eV_per_atom": 0.83, "mean_states_per_eV_per_atom_in_ranges_from_the_fermi_level": {"−1.5 to 0 eV": 0.32, "−0.3 to 0 eV": 0.53, "0 to 0.3 eV": 1.31, "0 to 1.5 eV": 1.36}, "shares_at_the_fermi_level_percent": {"Ru 4d": 49, "Nb 4d": 36, "Hf 5d": 10, "the rest": 5}, "states_at_the_fermi_level_per_eV_per_atom_of_its_element": {"Hf 5d": 0.31, "Nb 4d": 1.2, "Ru 4d": 0.8}}, "ground_state": {"method": "r²SCAN", "program": "our DFT code", "energy_above_hull_meV_per_atom": 66, "magnetic_order": "ferromagnetic", "kind_of_order_is_decided_in_this_method": false}, "notes_on_the_results": {"notes": ["Within 1.5 eV of the Fermi level the density of states, per eV and atom and averaged over about 0.1 eV, is highest (1.67) at +0.35 eV. Within 1.5 eV of the Fermi level it is lowest (0.24) at −0.65 eV.", "The remaining notes are on the crystal's structure and ground state.", "The magnetic order is undecided, since the lowest states are too close to rank with confidence. DFT often gives a metal weak moments that the real one lacks, so this one's may not be real."]}, "run_times": {"this_property": ["Our DFT code, r²SCAN single point with density of states (4 atoms, 704 k-points, 4,725-point k-mesh for the density of states, spin-polarised): 96 s on 4 vCPUs (Intel Xeon)."]}}